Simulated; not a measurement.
{"formula": "RbAlThSe4", "space_group": "P2_1/m", "property": "electric field gradients and quadrupole couplings", "method": {"name": "r²SCAN+rVV10", "program": "dft", "known_error": "In our tests on 74 crystals, 83 quadrupole couplings of various elements lay typically 10% from the measured ones, and within 25% four times in five, though small ones can be far off."}, "notes": ["The gradients are for atoms at rest. Vzz is the tensor's principal value of largest size. A coupling is the size of eQVzz/h, for the isotope's tabulated quadrupole moment Q (Stone, IAEA, INDC(NDS)-0833, 2021). A site's number counts its element's sites in the structure's order.", "Spin–orbit coupling is left out, which can move the gradients at and beside Th. In our tests it moved some heavy elements' by next to nothing, and Bi's in Bi₂Se₃ by over half.", "We haven't compared a gradient at Th with measurement, so the known error doesn't cover it.", "The remaining notes are on the crystal's structure and ground state.", "The gap in r²SCAN+rVV10 is typically 20 to 30% too narrow, by our tests."], "caution": "Some of these results are doubtful; see the notes after them.", "values": {"sites": {"Rb": {"Vzz_1e21_V_per_m2": 2.11, "asymmetry": 0.46, "isotope": "87Rb", "quadrupole_coupling_size_MHz": 6.83, "highest_NQR_line_MHz": 3.53}, "Al": {"Vzz_1e21_V_per_m2": -1.12, "asymmetry": 0.61, "Vzz_axis": "at 14° to its shortest bond (to Se)", "isotope": "27Al", "quadrupole_coupling_size_MHz": 3.98, "highest_NQR_line_MHz": 1.12}, "Th": {"Vzz_1e21_V_per_m2": 30.3, "asymmetry": 0.85, "isotope": "229Th", "quadrupole_coupling_size_MHz": 2279, "highest_NQR_line_MHz": 617}, "Se1": {"Vzz_1e21_V_per_m2": 13.2, "asymmetry": 0.33}, "Se2": {"Vzz_1e21_V_per_m2": 7.1, "asymmetry": 0.96}, "Se3": {"Vzz_1e21_V_per_m2": 6.79, "asymmetry": 0.14}}}, "structure": {"cell": {"a": 6.792, "b": 6.935, "c": 9.311, "beta": 109.08}, "sites": [["Rb", "2e", 0.2477, 0.25, 0.442], ["Al", "2e", 0.7204, 0.25, 0.8244], ["Th", "2e", 0.2669, 0.25, 0.9452], ["Se", "2e", 0.9179, 0.25, 0.6605], ["Se", "2e", 0.9361, 0.25, 0.0818], ["Se", "4f", 0.4808, 0.5102, 0.789]], "relaxed_in": "r²SCAN+rVV10", "starting_structure": "a calculated one from the Alexandria database"}, "ground_state": {"method": "r²SCAN+rVV10", "program": "dft", "energy_above_hull_meV_per_atom": 32, "magnetic_order": "none"}, "notes_on_the_results": {"notes": ["By Löwdin's projections, Al's p orbital along the axis of Vzz holds 0.62 electrons, and the two across it 0.59 each on average. These counts move charge from anions to cations, so they compare only between sites with like neighbours, and to about 0.03 electron. In our tests an imbalance of under 0.2 electron followed the gradient poorly.", "Where the asymmetry is near 1, Vzz's sign and axis say little."]}, "run_times": {"this_property": ["r²SCAN+rVV10 single point with electric field gradients (14 atoms, 96 k-points): 18 s on 16 vCPUs (Intel Xeon).", "r²SCAN+rVV10 single point (14 atoms, 96 k-points): 18 s on 16 vCPUs (Intel Xeon).", "Together these used 9.6 vCPU-minutes."]}}